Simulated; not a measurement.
{"formula": "Ba4Pt", "space_group": "Pm-3m", "property": "Bader charges", "method": {"name": "r²SCAN, with Bader's analysis of the density", "program": "our DFT code", "known_error": "In our tests on over 100 crystals, our DFT code's and VASP's mean charges of an element differed by 0.01 e in the median, and by about 0.3 e at most, in perchlorates, where our DFT code's match a calculation with all the electrons."}, "notes": ["Sites are numbered by element in the order of the structure's list, and are given only where an element's atoms differ by 0.05 e or more.", "A Bader charge is not an oxidation state: in a salt it's usually smaller, and in an alloy it also counts how the atoms share the space.", "Our own script averages the atoms' charges, and gives any maximum of the density on a bond between two like atoms of a non-metal or metalloid to those atoms.", "Electrons between the atoms, as in an electride, count as an atom's unless the density has a maximum there.", "The values leave out spin–orbit coupling."], "values": {"mean_charges_e": {"Ba": 0.47, "Pt": -1.89}, "charges_of_unlike_sites_e": {"Ba1": -0.41, "Ba2": 0.77}, "mean_basin_volumes_Å3": {"Ba": 53.0, "Pt": 47.2}}, "structure": {"cell": {"a": 6.376}, "sites": [["Ba", "1a", 0, 0, 0], ["Ba", "3c", 0, 0.5, 0.5], ["Pt", "1b", 0.5, 0.5, 0.5]], "relaxed_in": "r²SCAN", "starting_structure": "a calculated one from the Alexandria database"}, "ground_state": {"method": "r²SCAN", "program": "our DFT code", "energy_above_hull_meV_per_atom": 44, "magnetic_order": "none"}, "notes_on_the_results": {"notes": ["The remaining notes are on the crystal's structure and ground state.", "Another structure of this formula, one from OQMD in space group P2/m, lies 44 meV per atom below the crystal."]}, "run_times": {"this_property": ["Our DFT code, r²SCAN single point with Bader charges (5 atoms, 500 k-points): 9 s on 4 vCPUs (AMD EPYC)."]}}